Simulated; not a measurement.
{"formula": "CsCr3S3", "space_group": "P6_3/m", "property": "magnetocrystalline anisotropy and orbital moments", "method": {"name": "r²SCAN with spin–orbit coupling, in the projected form, by second variation, without the spins' canting", "program": "dft", "known_error": "Our tests hardly cover such a crystal, and so don't give its error. r²SCAN has no unique form for spins that can tilt. On 60 random magnets with small cells, in the DFT code but with older PAW data and coarser k-meshes, the spin–orbit part in its multicollinear form, which we trust less, differed from the projected form's by a median of 21%, and had the other sign for 6."}, "notes": ["In the calculated order, spins are opposed in all of the Cr–Cr pairs at 2.79 Å and in none at 2.99 Å. The real crystal's pattern can be another.", "The anisotropy is for 0 K, and includes the dipolar energy. We haven't tested the orbital moments against measurements.", "The remaining notes are on the crystal's structure and ground state.", "r²SCAN can choose the wrong magnetic order, or give one to a crystal that really has none."], "caution": "Some of these results are doubtful; see the notes after them.", "values": {"anisotropy_constant_MJ_per_m3": -0.26, "anisotropy_energy_meV_per_magnetic_atom": -0.09, "easy_plane_at_right_angles_to": "c", "direction_is_clear_of_the_known_error": null, "orbital_moments_μB": {"spins along c": {"Cr": -0.012}, "spins along a": {"Cr": -0.01}}}, "structure": {"cell": {"a": 9.324, "c": 4.392}, "sites": [["Cs", "2c", "1/3", "2/3", 0.25], ["Cr", "6h", 0.0285, 0.1976, 0.25], ["S", "6h", 0.3164, 0.2692, 0.25]], "relaxed_in": "r²SCAN", "starting_structure": "a guess, made by putting other elements into another crystal's structure, and relaxing or resizing it with learned potentials"}, "ground_state": {"method": "r²SCAN", "program": "dft", "energy_above_hull_meV_per_atom": 0, "magnetic_order": "antiferromagnetic"}, "notes_on_the_results": {"notes": ["These values may be far off, even in sign, since it is an insulator whose Cr has 4 of one spin's d orbitals, and none of the other's, over 80% full.", "Spin–orbit coupling is added to the collinear state by second variation. In r²SCAN the spin moments within atomic spheres are Cr ±3.06 μB. Without spin–orbit coupling, and on a rough k-mesh, the gap is about 1.1 eV.", "The spins come out lying in the plane at right angles to c. Along c they cost 0.090 meV per magnetic atom more, so K = −0.262 MJ/m³, to within about 0.001 from the k-points and their smearing. In our tests on insulators semilocal functionals have missed by as much as this K, so which direction is easiest is in some doubt.", "In meV per magnetic atom, the energy along a less that along c is made of −0.009 from spin–orbit coupling in second variation and −0.081 from the dipolar fields between the atoms (without a sample's shape). Half the change in each element's spin–orbit energy is Cs +0.006, Cr −0.003, S −0.012. That splits what two elements cause together equally between them, and would add up to the first part if second order were exact.", "Orbital moments are means over a site's atoms, projected on orthogonalised (Löwdin) atomic orbitals, in second variation, and positive where parallel to the atom's spin.", "The dipolar part is summed over the spin density of the run without spin–orbit coupling. It leaves out each atom's field on itself, taking an atom to be all the points that lie nearest to it. With touching spheres as the atoms, it would be −0.088 meV per magnetic atom, in place of −0.081.", "In its projected form, r²SCAN sees the spin density only along the direction that is being tested, so a tilt of the spins away from that direction has no exchange field. Symmetry lets the spins cant when they lie along some of these directions. The projected form leaves out the energy of that canting, which can exceed the whole anisotropy, and reverse its sign. Second variation in the multicollinear form, which includes canting but can also give an ion a false anisotropy, above all one of spin ½, would make the whole energy along a less that along c −0.106 meV per magnetic atom, in place of −0.090.", "The finest k-mesh has 432 points, with a smearing of 0.05 eV. The directions are compared by their free energies at that smearing. The PAW data and the cutoff, of 528 eV, are the defaults of the DFT code.", "The remaining notes are on the crystal's structure and ground state.", "Without a U, the gap in r²SCAN of a compound with moments on an open d shell can be several times too narrow."]}, "run_times": {"this_property": ["r²SCAN single point (14 atoms, 54 k-points, spin-polarised): 16 s on 4 vCPUs (AMD EPYC).", "NumPy and SciPy, dipolar sum over the spin density: 8 s on 4 vCPUs (AMD EPYC).", "r²SCAN single point with force-theorem magnetic anisotropy, continued from the converged state, 2 runs (14 atoms, 54 k-points, 432-point k-mesh for the non-self-consistent bands, spin-polarised): 2.0 to 2.6 min each on 4 vCPUs (AMD EPYC).", "Together these used 20 vCPU-minutes."]}}